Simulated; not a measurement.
{"formula": "Na3EuTi2Nb2O12", "space_group": "P1", "property": "effective masses", "method": {"name": "r²SCAN without spin–orbit coupling or phonons, as the bare bands' conductivity masses, averaged over each edge's carriers at 300 K", "program": "The DFT code and BoltzTraP2 26.3.1"}, "notes": ["A carrier's mass is the harmonic mean over directions.", "The distance to the next band is the least at one k-point, among the states within 0.1 eV of the edge.", "A density-of-states mass is that of one band with both spins which would hold as many carriers.", "Spin–orbit coupling on its heavy atoms can change the masses markedly.", "The moments are held in their order, which a real crystal may have lost at 300 K. Another order, even of nearly the same energy, can halve or double a heavy mass.", "Values are capped at 50 mₑ. A heavier mass is only rough, and the interpolation's noise can make it far too light.", "Coordinates of k are in the reciprocal axes of the conventional cell.", "The remaining notes are on the crystal's structure and ground state.", "r²SCAN puts Eu's filled 4f levels too high, which narrows the gap of a compound of divalent Eu or closes it, and its volume can be 5% too small. It also binds trivalent Eu too weakly, by about 0.6 eV for each Eu atom beyond its usual error, in our test against measurement.", "Beside the open 4f shell of trivalent Ce, Eu or Yb, the gap in r²SCAN usually opens at the 4f levels, and was 4 to 8 times too narrow in our tests on five oxides.", "r²SCAN can choose the wrong magnetic order, or give one to a crystal that really has none."], "caution": "Some of these results are doubtful; see the notes after them.", "values": {"electron_mass_mₑ": 14, "electron_masses_by_direction_mₑ": {"at 18° from b": 7.3, "at 18° from the normal to the bc plane": 14, "along c": "over 50"}, "electron_density_of_states_mass_mₑ": 7.0, "effective_density_of_conduction_states_at_300_K_per_cm3": 4.7e+20, "conduction_bottom_at": "zone-boundary point k = (0.5, −0.5, 0.5)", "distance_to_the_next_conduction_band_of_its_spin_eV": 2.1, "distance_to_the_conduction_bottom_of_the_other_spin_eV": 2.16, "hole_mass_mₑ": 10, "hole_masses_by_direction_mₑ": {"at 3° from [1−10]": 7.0, "at 14° from [110]": 11, "at 14° from c": 15}, "hole_density_of_states_mass_mₑ": 7.0, "effective_density_of_valence_states_at_300_K_per_cm3": 4.7e+20, "valence_top_at": "zone-boundary point k = (0.5, −0.5, 0)", "distance_to_the_next_valence_band_of_its_spin_eV": 0.01, "distance_to_the_valence_top_of_the_other_spin_eV": 0.16}, "structure": {"cell": {"a": 5.433, "b": 5.499, "c": 7.726, "alpha": 90, "beta": 89.92, "gamma": 90.04}, "sites": [["Na", "1a", 0, 0, 0], ["Na", "1a", 0.003, 0.9496, 0.5017], ["Na", "1a", 0.4897, 0.4885, 0.0032], ["Eu", "1a", 0.4909, 0.4405, 0.5022], ["Ti", "1a", -0.0084, 0.4694, 0.2575], ["Ti", "1a", 0.5057, 0.969, 0.7506], ["Nb", "1a", -0.0067, 0.4765, 0.7616], ["Nb", "1a", 0.5022, 0.9701, 0.24], ["O", "1a", 0.0493, 0.4651, 0.0041], ["O", "1a", 0.204, 0.2157, 0.2993], ["O", "1a", 0.2047, 0.2144, 0.7032], ["O", "1a", 0.2875, 0.6972, 0.2897], ["O", "1a", 0.2888, 0.6998, 0.7137], ["O", "1a", 0.4238, 0.9953, 0.999], ["O", "1a", 0.5576, 0.0038, 0.5032], ["O", "1a", 0.6889, 0.2929, 0.7682], ["O", "1a", 0.6918, 0.2945, 0.2364], ["O", "1a", 0.7816, 0.7888, 0.7869], ["O", "1a", 0.7856, 0.786, 0.2131], ["O", "1a", 0.9127, 0.5212, 0.4994]], "relaxed_in": "r²SCAN", "starting_structure": "a calculated one from the Materials Project"}, "ground_state": {"method": "r²SCAN", "program": "dft", "energy_above_hull_meV_per_atom": 11, "magnetic_order": "ferromagnetic", "kind_of_order_is_decided_in_this_method": false}, "notes_on_the_results": {"notes": ["The conduction band comes within 0.02 eV of its bottom at the zone-boundary point k = (0.5, −0.5, 0) too.", "Electrons, whose edge lies at the zone-boundary point k = (0.5, −0.5, 0.5): 7.28 mₑ at 18° from b, 13.9 at 18° from the normal to the bc plane and 400 along c, with a harmonic mean of 14.2. Their band comes within 0.02 eV of that edge at the zone-boundary point k = (0.5, −0.5, 0), where the gap counts as direct. Their density-of-states mass, that of one band with both spins which would hold as many carriers as all their valleys do, is 7.04 mₑ. At the edge's own wavevector, the next band of its spin lies 2.83 eV higher. Among the states within 0.1 eV of the edge, that vertical distance falls to about 2.10 eV. The other spin's edge lies about 2.16 eV higher.", "The gap of these bands, 0.63 eV, is well under HSE06's, 3.04, so their edges may be other states than the real ones, or have other shapes.", "The remaining notes are on the crystal's structure and ground state.", "Its Eu has a moment of about 6 μB, which marks it as trivalent, or nearly so. The real trivalent ion has no moment in its ground state, since its orbital moment, which is left out here, cancels its spin. r²SCAN also puts its one empty majority-spin 4f level at or just above the Fermi level, which closes any real gap or makes it far too narrow.", "The magnetic order is undecided, since the lowest states are too close to rank with confidence."], "on_the_method": {"known_error": "We have no test on magnets or on bands as narrow as its electrons' and holes', whose masses depend strongly on the functional, and whose real carriers often hop as small polarons."}}, "run_times": {"this_property": ["r²SCAN single point with band energies, 5 runs (20 atoms, 196 k-points, spin-polarised): from 51 s (bands at 302 k-points) to 3.6 min (bands at 320 k-points) on 16 vCPUs, summing to 11 min.", "BoltzTraP2, band interpolation and Boltzmann transport (20 atoms, 12 bands, 434 irreducible k-points): 8 s on 4 vCPUs (Intel Xeon).", "Together these used 2.9 vCPU-hours."]}}